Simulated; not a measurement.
{"formula": "CsIO3", "space_group": "R3m", "property": "the gap in a hybrid made for molecules, with unscreened exchange at long range", "method": {"name": "a long-range corrected hybrid, starting from the crystal as relaxed in r²SCAN", "program": "dft", "settings": {"hybrid": "CAM-B3LYP"}, "run_in": "CAM-B3LYP", "as_run": ["The DFT code calculated the crystal as relaxed in r²SCAN, with no atom moved, in CAM-B3LYP, which has 19% exact exchange at short range and 65% at long range, with parameters fitted to molecules."], "in_general": "CAM-B3LYP (Yanai et al., 2004) and LC-ωPBE (Vydrov and Scuseria, 2006) lack a crystal's screening. Spin–orbit coupling and zero-point motion are left out. Allowing for those, in our tests CAM-B3LYP's gaps were 1 to 3 eV too wide in semiconductors and main-group oxides, and LC-ωPBE's 4 to 5, reaching 5 and 7 with partly filled d shells. CAM-B3LYP was within about 1 eV in alkali halides and alkaline-earth fluorides. The DFT code gives the levels and the moments. Our own scripts find the band edges, taking levels between the k-mesh's points from a like hybrid of shorter range."}, "notes": ["The DFT code calculated the crystal as relaxed in r²SCAN, with no atom moved, in CAM-B3LYP, which has 19% exact exchange at short range and 65% at long range, with parameters fitted to molecules."], "values": {"band_gap_by_CAM-B3LYP_in_eV": 7.26}, "structure": {"cell": {"a": 6.632, "c": 8.122}, "sites": [["Cs", "3a", 0, 0, 0], ["I", "3a", 0, 0, 0.4823], ["O", "9b", 0.1399, 0.8601, 0.3787]], "relaxed_in": "r²SCAN", "starting_structure": "a calculated one from the Open Quantum Materials Database"}, "notes_on_the_results": {"notes": ["Band gap (CAM-B3LYP): 7.26 eV, direct, at the zone-boundary point k = (0, 1, 0.5). r²SCAN's own gap is 3.51 eV, and direct. Here k is in the reciprocal axes of the conventional cell."]}, "run_times": {"this_calculation": ["CAM-B3LYP single point (5 atoms, 54 k-points): 13 s on 16 vCPUs (AMD EPYC).", "The DFT code, double-range-separated hybrid single point with band energies (5 atoms, 54 k-points, bands at 1 k-point): 11 s on 16 vCPUs (AMD EPYC).", "Together these used 6.4 vCPU-minutes."]}}